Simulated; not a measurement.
{"formula": "Pd8InBi2", "space_group": "Immm", "property": "relaxed structure and formation energy", "method": {"name": "r²SCAN", "program": "dft", "known_error": "On alloys and other crystals with few anions or none in our tests, it missed measured formation enthalpies by 0.05 eV per atom and volumes by 1.5% on average. Its competing phases and elements may have used any of our builds. Put on one zero, their energies agreed within 0.13 meV per atom in nine of ten, but about one magnetic run in fifty ended in another state."}, "notes": ["A learned potential took the relaxation's first steps, and DFT finished it. No distortion of lower symmetry was looked for, except any that an order of spins or orbitals brings, so the crystal may be unstable against one.", "The values with spin–orbit coupling rest on a further run, with no atom moved. All the others leave it out. In our tests on four compounds of Pb, formation energies lay 0.12 eV per atom below measured enthalpies on average without the coupling, and 0.03 below with it.", "The hull is built from a list of measured and predicted phases of these elements, in the same method. Most of those were relaxed by a learned potential and then loosely by DFT, which in a few left the potential's cell as it was.", "In our tests the cohesive energies of 22 transition metals missed by 0.4 eV per atom on average, and a compound carries its elements' errors in proportion.", "Without spin–orbit coupling, which lowers free atoms of Tl, Pb, Bi and Po, the cohesive energy is too high.", "The states at the Fermi level are averaged over about 0.1 eV.", "A label such as Pd1 counts that element's sites, in the structure's order.", "The formation energy is relative to fcc Pd (ferromagnetic in r²SCAN, unlike the real metal; the moments lower that metal by about 10 meV per Pd atom), tetragonal In and rhombohedral Bi.", "Our list of phases has no other structure of this formula, so none was compared."], "values": {"formation_energy_eV_per_atom": -0.329, "energy_above_hull_meV_per_atom": 25, "cohesive_energy_eV_per_atom": 3.94, "band_gap_eV": 0.0, "states_at_fermi_level_per_eV_per_atom": 0.33, "unenhanced_sommerfeld_coefficient_mJ_per_K2_per_mol_of_atoms": 0.78, "density_g_per_cm3": 11.8, "volume_Å3_per_atom": 17.7, "magnetic_order": "none", "formation_energy_with_spin_orbit_eV_per_atom": -0.295, "band_gap_with_spin_orbit_eV": 0.0, "states_at_fermi_level_with_spin_orbit_per_eV_per_atom": 0.33, "dimensions_of_bonding": 3, "is_polar": false, "nearest_neighbours_Å": {"Pd–Bi": 2.79, "Pd–In": 2.8, "Pd–Pd": 2.81}, "neighbours": {"Pd1": "2 Bi at 2.79 Å, 2 In at 2.80 Å and 6 Pd (2 at 2.81 and 4 at 2.84 Å)", "Pd2": "8 Pd (2 at 2.81, 4 at 2.83 and 2 at 2.87 Å), 2 In at 2.85 Å and 2 Bi at 2.95 Å [cuboctahedron]", "Pd3": "3 Bi (2 at 2.82 and 1 at 2.94 Å), 7 Pd at 2.83 to 2.90 Å and 1 In at 2.83 Å", "In": "12 Pd (4 at 2.80, 4 at 2.83 and 4 at 2.85 Å) [cuboctahedron]", "Bi": "10 Pd at 2.79 to 2.95 Å"}, "shortest_distances_of_other_pairs_Å": {"Bi–Bi": 3.87}, "lowest_mixture_of_other_formulas": [{"formula": "Pd6InBi", "space_group": "P4/mmm", "share_of_atoms": 0.727, "formation_energy_eV_per_atom": -0.388, "structure_is_from": "Alexandria"}, {"formula": "Pd5Bi2", "space_group": "C2/m", "share_of_atoms": 0.212, "formation_energy_eV_per_atom": -0.256, "structure_is_from": "the Materials Project"}, {"formula": "PdBi", "space_group": "P6_3/mmc", "share_of_atoms": 0.061, "formation_energy_eV_per_atom": -0.298, "structure_is_from": "the Materials Project"}], "energy_above_that_mixture_meV_per_atom": 25}, "structure": {"cell": {"a": 4.016, "b": 7.922, "c": 12.241}, "sites": [["Pd", "4g", 0, 0.2472, 0], ["Pd", "4i", 0, 0, 0.1648], ["Pd", "8l", 0, 0.249, 0.3356], ["In", "2b", 0, 0.5, 0.5], ["Bi", "4j", 0.5, 0, 0.3418]], "relaxed_in": "r²SCAN", "before_relaxation": {"source": "a calculated one from the Alexandria database", "space_group": "Immm", "cell": {"a": 4.078, "b": 8.021, "c": 12.253}, "sites": [["Pd", "4g", 0, 0.2481, 0], ["Pd", "4i", 0, 0, 0.1649], ["Pd", "8l", 0, 0.249, 0.336], ["In", "2b", 0, 0.5, 0.5], ["Bi", "4j", 0.5, 0, 0.3406]]}}, "notes_on_the_results": {"notes": ["The relaxed crystal is itself among the listed phases, one from Alexandria.", "No lower state came from starting with parallel spins."]}, "run_times": {"relaxation_and_ground_state": ["The learned potential PET-MAD, first guess at the structure, which DFT may not use (11 atoms): 15 s on 4 vCPUs (AMD EPYC).", "r²SCAN single point, 5 runs (11 atoms): from 14 s (189 k-points, light settings) to 29 s (432 k-points) on 4 vCPUs (AMD EPYC), summing to 1.7 min.", "r²SCAN relaxation (11 atoms, 189 k-points, 5 steps): 10 s on 16 vCPUs (AMD EPYC).", "r²SCAN single point with band energies (11 atoms, 288 k-points, bands at 193 k-points): 17 s on 16 vCPUs (AMD EPYC).", "r²SCAN single point with density of states (11 atoms, 128 k-points, 1,024-point k-mesh for the density of states): 13 s on 16 vCPUs (AMD EPYC).", "r²SCAN+SOC single point with density of states (11 atoms, 128 k-points, 1,024-point k-mesh for the density of states): 40 s on 16 vCPUs (AMD EPYC).", "Together these used 29 vCPU-minutes."]}}